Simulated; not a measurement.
{"formula": "Y2Pd9Sn", "space_group": "P4/mmm", "property": "orbital make-up of the electronic states", "method": {"name": "r²SCAN, with Löwdin's projections of the states", "program": "our DFT code", "known_error": "In our tests on 61 crystals, our DFT code and VASP agreed within 0.05 eV on a centre and 1 point on a share nine times in ten, but another choice of orbitals often changes a share by 10 to 60% of itself, and typically moves a centre by 0.1 eV, or by 0.3 for an early metal's d and 0.7 for a metal's p."}, "notes": ["Our DFT code projects the states on free atoms' orbitals, made orthogonal by Löwdin's method, and our own script averages over energy, so counts and shares are approximate.", "A shell's centre is the mean energy of the middle 80% of its filled states, over all its element's atoms, and its marks are the means around their 10% and 90% points. Its count includes its share of the bonds, so a formally empty shell has one too.", "Energies are from the Fermi level, and states are counted down to −12 eV, or −17 for Y 4d, Sn 5s and Sn 5p. A shell may have gaps between its marks, so its centre is a mean and needn't be a level. Weight in a distant band can pull a mark far out, and the centre too.", "Densities of states are of both spins, and are converged to about 5%, except beside narrow peaks and in dips. Those at the Fermi level are averaged over about 0.1 eV, so beside a steep edge they take in its tail.", "The rest of the states lies in shells that aren't named, such as most elements' outer s, or in no orbital, as between the atoms. Most metals' empty p shells aren't projected on, so their neighbours' counts and shares take in part of that weight.", "The d shell of Y is wide enough to take in part of the neighbours' states, so its weight in the filled states and at the Fermi level can be too high.", "These states are calculated without spin–orbit coupling, which would split Sn 5p."], "structure": {"cell": {"a": 4.08, "c": 12.105}, "sites": [["Y", "2g", 0, 0, 0.3308], ["Pd", "1c", 0.5, 0.5, 0], ["Pd", "2e", 0, 0.5, 0.5], ["Pd", "2h", 0.5, 0.5, 0.3289], ["Pd", "4i", 0, 0.5, 0.1589], ["Sn", "1a", 0, 0, 0]], "relaxed_in": "r²SCAN", "starting_structure": "a calculated one from the Alexandria database"}, "values": {"filled_shells": {"Y 4d": {"electrons_per_atom": 2.0, "centre_eV": -2.76, "lower_mark_eV": -4.5, "upper_mark_eV": -0.6}, "Pd 4d": {"electrons_per_atom": 9.4, "centre_eV": -2.64, "lower_mark_eV": -4.2, "upper_mark_eV": -1.0}, "Sn 5s": {"electrons_per_atom": 1.4, "centre_eV": -7.56, "lower_mark_eV": -9.4, "upper_mark_eV": -1.0}, "Sn 5p": {"electrons_per_atom": 2.3, "centre_eV": -4.33, "lower_mark_eV": -5.6, "upper_mark_eV": -1.4}}, "states_at_the_fermi_level_per_eV_per_atom": 0.33, "mean_states_per_eV_per_atom_in_ranges_from_the_fermi_level": {"−1.5 to 0 eV": 1.03, "−0.3 to 0 eV": 0.52, "0 to 0.3 eV": 0.25, "0 to 1.5 eV": 0.25}, "shares_at_the_fermi_level_percent": {"Pd 4d": 36, "Y 4d": 18, "Sn 5p": 10, "Sn 5s": 2, "the rest": 34}, "states_at_the_fermi_level_per_eV_per_atom_of_its_element": {"Y 4d": 0.36, "Pd 4d": 0.16, "Sn 5s": 0.085, "Sn 5p": 0.41}}, "ground_state": {"method": "r²SCAN", "program": "our DFT code", "energy_above_hull_meV_per_atom": 5, "magnetic_order": "none"}, "notes_on_the_results": {"notes": ["Within 1.5 eV of the Fermi level the density of states, per eV and atom and averaged over about 0.1 eV, is highest (1.79) at the lower end of that range. Within 1.5 eV of the Fermi level it is lowest (0.14) at +0.40 eV."]}, "run_times": {"this_property": ["Our DFT code, r²SCAN single point with density of states (12 atoms, 243 k-points, 1,536-point k-mesh for the density of states): 24 s on 16 vCPUs (AMD EPYC)."]}}